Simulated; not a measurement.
{"formula": "Pd2RhSb", "space_group": "P4/mmm", "property": "Mössbauer parameters", "of": {"nucleus": "121Sb"}, "method": {"name": "r²SCAN", "program": "dft", "known_error": "In our tests its isomer shifts missed 16 measured ones by 0.5 mm/s on average, and its quadrupole couplings missed 83 measured ones of various elements, three of them Sb's, by 10% in the median."}, "notes": ["The parameters are for atoms at rest. Velocities are for the γ ray of 37.13 keV. The coupling is eQVzz, for the ground level's tabulated quadrupole moment Q of −543 mb (Stone, IAEA, INDC(NDS)-0833, 2021).", "The isomer shift is against InSb, from the density at the nucleus by a straight line that is fitted to the measured shifts of 16 sites. In our tests that line put InSb itself at +0.47 mm/s, and not at zero. How well it ranks similar crystals hasn't been tested.", "Spin–orbit coupling is left out, which can move the gradients at and beside Sb. In our tests it moved some heavy elements' by next to nothing, and Bi's in Bi₂Se₃ by over half."], "values": {"sites": {"Sb": {"isomer_shift_mm_per_s": 1.08, "quadrupole_coupling_mm_per_s": -3.12, "Vzz_1e21_V_per_m2": 7.12, "asymmetry": 0, "Vzz_axis": "along c"}}}, "structure": {"cell": {"a": 3.925, "c": 4.105}, "sites": [["Pd", "2e", 0, 0.5, 0.5], ["Rh", "1a", 0, 0, 0], ["Sb", "1c", 0.5, 0.5, 0]], "relaxed_in": "r²SCAN", "starting_structure": "a calculated one from the Alexandria database"}, "ground_state": {"method": "r²SCAN", "program": "dft", "energy_above_hull_meV_per_atom": 75, "magnetic_order": "none"}, "notes_on_the_results": {"notes": ["By Löwdin's projections, Sb's valence shell holds 1.59 s and 3.08 p electrons, of which the p orbital along the axis of Vzz holds 1.02 electrons, and the two across it 1.03 each on average. These counts move charge from anions to cations, so they compare only between sites with like neighbours, and to about 0.03 electron. In our tests an imbalance of under 0.2 electron followed the gradient poorly. In a few test crystals an s electron was worth about −19 mm/s of shift, and a p electron +1."]}, "run_times": {"this_property": ["r²SCAN single point with electric field gradients (4 atoms, 15,200 k-points): 18 s on 16 vCPUs (AMD EPYC).", "r²SCAN single point with electric field gradients (4 atoms, 6,300 k-points): 27 s on 4 vCPUs (AMD EPYC).", "r²SCAN single point (4 atoms, 3,168 k-points): 22 s on 4 vCPUs (AMD EPYC).", "Together these used 8.1 vCPU-minutes."]}}